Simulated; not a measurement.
{"formula": "YTaO4", "space_group": "P2/c", "property": "relaxed structure and ground state", "method": {"name": "RPBE", "program": "dft", "in_general": "The crystal is relaxed with density functional theory in a plane-wave PAW code, using RPBE, a GGA functional, with spin. DFT starts from a learned potential's guess (PET-MAD or PET-OMat) where that lies near the starting structure, and from the starting structure too where the guess goes far. A few collinear magnetic orders are tried wherever a moment survives, and the relaxation keeps the starting symmetry unless such an order lowers it. All this is at 0 K, for perfectly ordered crystals, without zero-point energy, spin–orbit coupling, a Hubbard U or long-range dispersion forces."}, "structure": {"cell": {"a": 5.159, "b": 5.742, "c": 5.352, "beta": 95.34}, "sites": [["Y", "2e", 0, 0.2181, 0.25], ["Ta", "2f", 0.5, 0.684, 0.25], ["O", "4g", 0.2475, 0.105, 0.6043], ["O", "4g", 0.2797, 0.4177, 1.0214]], "relaxed_in": "RPBE", "starting_structure": "a measured one from the Crystallography Open Database", "before_relaxation": {"space_group": "P2/c", "cell": {"a": 5.111, "b": 5.451, "c": 5.298, "beta": 96.45}, "sites": [["Y", "2e", 0, 0.2342, 0.25], ["Ta", "2f", 0.5, 0.6944, 0.25], ["O", "4g", 0.252, 0.084, 0.602], ["O", "4g", 0.268, 0.434, 0.989]]}}, "values": {"volume_Å3_per_atom": 13.16, "density_g_per_cm3": 7.02, "formation_energy_eV_per_atom": -3.088, "band_gap_eV": 4.24, "least_direct_gap_eV": 4.48, "magnetic_order": "none"}, "measured": ["Measured at an unlisted temperature: a = 5.111 Å, b = 5.451 Å, c = 5.298 Å and β = 96.45° (Brixner and Chen, Journal of the Electrochemical Society 130, 2435, 1983; COD 1535553). The relaxed volume is 7.6% larger. In the measured cell, the relaxed fractional coordinates put every atom within 0.20 Å of its measured place."], "notes_on_the_results": {"notes": ["Relaxed YTaO₄: space group P2/c, 12 atoms in the primitive cell, 13.16 Å³ per atom, 7.02 g/cm³", "Neighbours: Y has 8 O (6 at 2.28 to 2.42 and 2 at 2.86 Å). Ta has 6 O (2 at 1.89, 2 at 2.01 and 2 at 2.21 Å) [TaO₆ octahedron, uneven bonds, angles 72 to 108°]. O1 has 1 Ta at 1.89 Å and 2 Y at 2.28 and 2.42 Å. O2 has 2 Ta at 2.01 and 2.21 Å and 2 Y at 2.29 and 2.86 Å. The shortest Ta–Ta distance is 3.41 Å, Y–Ta 3.58 Å and Y–Y 3.67 Å.", "Formation energy: −3.088 eV per atom, from hcp Y (space group P6_3/mmc), bcc Ta (space group Im-3m) and O₂ molecules.", "Magnetism: no moments survive from a start with parallel spins.", "Band gap (RPBE): 4.24 eV, indirect, from a point near k = (0.02, 0, 0.24) to a point near k = (0.3, 0.5, 0.36). The least direct gap is 4.48 eV, at a point near k = (0.08, 0.47, 0.25). Here k is in the reciprocal axes of the conventional cell."]}, "run_times": {"this_calculation": ["RPBE single point, 2 runs (12 atoms): 8 s (72 k-points, spin-polarised) and 17 s (240 k-points) on 4 vCPUs (AMD EPYC).", "RPBE relaxation (12 atoms, 72 k-points, 9 steps): 26 s on 4 vCPUs (AMD EPYC).", "RPBE single point with band energies, 3 runs (12 atoms, 60 k-points): from 6 s (bands at 10 k-points) to 21 s (bands at 128 k-points) on 4 vCPUs (AMD EPYC), summing to 38 s.", "Together these used 5.9 vCPU-minutes."]}}